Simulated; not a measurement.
{"formula": "Sc4GaN3", "space_group": "P6_3/mmc", "property": "relaxed structure and formation energy", "method": {"name": "r²SCAN", "program": "dft", "known_error": "On compounds other than oxides and halides in our tests, it missed measured formation enthalpies by 0.06 eV per atom and volumes by 1.6% on average. Its competing phases and elements may have used one too. Put on one zero, their energies agreed within 0.13 meV per atom in nine of ten, but about one magnetic run in fifty ended in another state."}, "notes": ["A learned potential took the relaxation's first steps, and DFT finished it. No distortion of lower symmetry was looked for, except any that an order of spins or orbitals brings, so the crystal may be unstable against one.", "The hull is built from a list of measured and predicted phases of these elements, in the same method. Most of those were relaxed by a learned potential and then loosely by DFT, which in a few left the potential's cell as it was.", "In our tests the cohesive energies of 22 transition metals missed by 0.4 eV per atom on average, and a compound carries its elements' errors in proportion.", "The states at the Fermi level are averaged over about 0.1 eV.", "A label such as Sc1 counts that element's sites, in the structure's order.", "The formation energy is relative to hcp Sc (ferromagnetic in r²SCAN, unlike the real metal; the moments lower it by about 40 meV per atom), α-Ga and N₂ molecules.", "Our list of phases has no other structure of this formula, so none was compared."], "structure": {"cell": {"a": 3.2, "c": 24.41}, "sites": [["Sc", "4e", 0, 0, 0.1556], ["Sc", "4f", "1/3", "2/3", 0.0518], ["Ga", "2c", "1/3", "2/3", 0.25], ["N", "2a", 0, 0, 0], ["N", "4f", "1/3", "2/3", 0.6082]], "relaxed_in": "r²SCAN", "before_relaxation": {"source": "a calculated one from the Open Quantum Materials Database", "space_group": "P6_3/mmc", "cell": {"a": 3.199, "c": 24.431}, "sites": [["Sc", "4e", 0, 0, 0.1555], ["Sc", "4f", "1/3", "2/3", 0.0518], ["Ga", "2c", "1/3", "2/3", 0.25], ["N", "2a", 0, 0, 0], ["N", "4f", "1/3", "2/3", 0.6086]]}}, "values": {"formation_energy_eV_per_atom": -1.783, "energy_above_hull_meV_per_atom": 23, "cohesive_energy_eV_per_atom": 5.95, "band_gap_eV": 0.0, "states_at_fermi_level_per_eV_per_atom": 0.23, "unenhanced_sommerfeld_coefficient_mJ_per_K2_per_mol_of_atoms": 0.54, "density_g_per_cm3": 4.47, "volume_Å3_per_atom": 13.53, "magnetic_order": "none", "dimensions_of_bonding": 3, "is_polar": false, "nearest_neighbours_Å": {"Sc–N": 2.18, "Sc–Ga": 2.95}, "neighbours": {"Sc1": "3 N at 2.18 Å, 3 Ga at 2.95 Å and 9 Sc (3 at 3.14 and 6 at 3.20 Å)", "Sc2": "6 N (3 at 2.24 and 3 at 2.30 Å) and 12 Sc (3 at 3.13, 3 at 3.14 and 6 at 3.20 Å) [ScN₆ octahedron]", "Ga": "6 Sc at 2.95 Å and 6 Ga at 3.20 Å [anticuboctahedron]", "N1": "6 Sc at 2.24 Å", "N2": "6 Sc (3 at 2.18 and 3 at 2.30 Å)"}, "lowest_mixture_of_other_formulas": [{"formula": "ScN", "space_group": "Fm-3m", "share_of_atoms": 0.75, "formation_energy_eV_per_atom": -2.18, "structure_is_from": "the Materials Project"}, {"formula": "ScGa", "space_group": "Cmcm", "share_of_atoms": 0.25, "formation_energy_eV_per_atom": -0.683, "structure_is_from": "the Materials Project"}], "energy_above_that_mixture_meV_per_atom": 23}, "notes_on_the_results": {"notes": ["The relaxed crystal is itself among the listed phases, one from OQMD.", "No lower state came from starting with parallel spins."]}, "run_times": {"relaxation_and_ground_state": ["The learned potential PET-MAD, first guess at the structure, which DFT may not use (16 atoms): 19 s on 4 vCPUs (AMD EPYC).", "r²SCAN single point, 5 runs (16 atoms): from 10 s (49 k-points, spin-polarised) to 19 s (242 k-points, spin-polarised, light settings) on 4 vCPUs (AMD EPYC), summing to 73 s.", "r²SCAN relaxation (16 atoms, 288 k-points, 5 steps): 10 s on 16 vCPUs (AMD EPYC).", "r²SCAN single point with band energies (16 atoms, 288 k-points, bands at 106 k-points): 9 s on 16 vCPUs (AMD EPYC).", "Together these used 11 vCPU-minutes."]}}